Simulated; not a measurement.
{"formula": "La2MoO6", "space_group": "I4_1/acd", "property": "point defect", "of": {"defect": "La vacancy"}, "method": {"name": "r²SCAN supercell at one k-point, searched from several starting structures in PBEsol, corrected for its size, and set against HSE06's band edges", "program": "VASP 6.6.1, with our DFT code for the band edges and the permittivity, and pydefect 0.10.1 for the correction", "known_error": "This sort of defect wasn't checked systematically, but donors' levels deeper than 0.1 eV were 0.4 eV from measured ones on average, and anion vacancies' 0.6 eV; formation energies were 0.5 eV off for Schottky and Frenkel pairs, nearly all in halides, and a like calculation of neutral oxygen vacancies was 0.8 eV off."}, "notes": ["Charges from +3 to −3 were calculated, in a supercell of 144 atoms whose images lie 11.6 Å apart. There, at one mean-value k-point, away from Γ, VASP relaxed 60 defect structures with PBEsol, and then, with r²SCAN, the best at each charge that the defect held. A relaxation stops, often at its first step in the second functional, once it is predicted to gain under 4 meV more in the first or 8 meV in the second, and that gain is counted. One that runs out of steps may have up to 50 meV left. The size correction (after Kumagai and Oba) uses a static permittivity of 13.6 to 15.5 by axis.", "At a charge of −1 or above, the vacancy's holes can bond the anions around it in many ways. So further starting structures brought those anions together, or moved one towards the empty site. The most promising new structures, if any, were also relaxed in r²SCAN, and count where it finds them clearly lower. A still lower one isn't ruled out.", "The remaining notes are on the crystal's structure and ground state.", "In a wide-gap oxide of Ti, V, Nb, Ta, Mo or W, the gap in r²SCAN is typically 0 to 15% below the measured edge of absorption, by our tests."], "caution": "Some of these results are doubtful; see the notes after them.", "values": {"host_band_gap_eV": 4.0, "stable_charges": null, "transition_levels": [{"charges": "+3/+2", "above_valence_band_eV": 0.49, "below_conduction_band_eV": 3.51}, {"charges": "+2/+1", "above_valence_band_eV": 1.18, "below_conduction_band_eV": 2.82}, {"charges": "+1/0", "above_valence_band_eV": 1.42, "below_conduction_band_eV": 2.58}, {"charges": "0/-1", "above_valence_band_eV": null, "below_conduction_band_eV": null}, {"charges": "-1/-3", "above_valence_band_eV": null, "below_conduction_band_eV": null}], "formation_energy_with_fermi_level_at_valence_band_top_eV": {"+3": 2.07, "+2": 2.56, "+1": 3.74, "0": 5.16, "-1": null, "-2": 8.74, "-3": 10.38}, "formation_energy_with_fermi_level_in_mid_gap_eV": null, "growth_for_these_energies": {"favours_the_defect": "most", "chemical_potentials_from_elements_at_0_K_eV": {"La": -8.15}, "in_equilibrium_with": ["O₂ gas at 1000 K and 1 bar", "solid La₂Mo₂O₉ (structure by analogy)"]}, "opposite_growth": {"chemical_potentials_from_elements_at_0_K_eV": {"La": -4.79}, "in_equilibrium_with": ["solid La₂O₃ from the Materials Project", "solid La₄Mo₂O₁₁ from the Materials Project"], "adds_to_formation_energy_eV": 3.37}, "unpaired_electrons": {"+3": 2, "+2": 1, "+1": 0, "0": 1, "-1": 0, "-3": 0}}, "structure": {"origin_choice": 2, "cell": {"a": 5.8, "c": 32.116}, "sites": [["La", "16d", 0, 0.25, 0.0385], ["Mo", "8a", 0, 0.25, 0.375], ["O", "16e", 0.2439, 0, 0.25], ["O", "32g", 0.1667, 0.0816, 0.8398]], "relaxed_in": "r²SCAN", "starting_structure": "a calculated one from the Materials Project"}, "ground_state": {"method": "r²SCAN", "program": "our DFT code", "energy_above_hull_meV_per_atom": 0, "magnetic_order": "none"}, "notes_on_the_results": {"notes": ["Aligned by the mean electrostatic potential, HSE06's valence-band top lies 0.62 eV below r²SCAN's, and its conduction-band bottom 0.33 eV above r²SCAN's, whose gap is 3.05 eV with the supercell's settings. Unless it is said below, a deep level stays put while those edges move, so its depth changes by that edge's shift.", "At a charge of −3, its 8 nearest O (at first 2.37 to 2.72 Å away) move about 0.3 Å outwards. At a charge of 0, with one unpaired electron and 92% of the atoms' spin on two O, one O atom nearby moves 1.3 Å towards the site, and then has 1 O at 1.35 Å. At a charge of +1, one O atom nearby moves 2.4 Å, into the empty site, and then has 2 O at 1.46 to 1.49 Å. At a charge of +2, with one unpaired electron and 94% of the atoms' spin on three O, one O atom nearby moves 2.4 Å, into the empty site, and then has 2 O at 1.36 Å. At a charge of +3, with two unpaired electrons and 96% of the atoms' spin on four O, one O atom nearby moves 1.4 Å, and then has 1 O at 1.36 Å, while one other O atom moves 1.3 Å towards the site, and 4 atoms have between them formed 2 O–O bonds of 1.31 to 1.36 Å.", "The following capture's numbers are only for information, and aren't settled, since the energy of one of its two charges isn't. At a charge of 0 the defect can capture an electron from the conduction-band bottom, which frees 2.03 eV. The atoms then move, by 3.1 amu^½ Å in mass-weighted distance, and give 1.30 eV to phonons, so the emission peaks at 0.73 eV. Of that relaxation, 0.24 eV is the correction for the cell's size, mostly for the ions' polarisation beyond it. The motion and its forces are only those within the cell. By the forces that set off that motion, the phonons' mean energy is 67 meV, and so the Huang–Rhys factor is 19. That makes the band 0.70 eV wide at half its height in the cold, and 0.75 eV at 300 K. The two states' parabolas cross 0.10 eV up, which is the classical barrier to capture without light. Any error in HSE06's gap passes into these energies. This capture is at the level (0/−1), 1.97 eV above the valence-band top and 2.03 eV below the conduction-band bottom. That isn't among the levels above, since the state at a charge of −1 misses being stable by 0.23 eV where it comes nearest. In that state, one O atom nearby moves 1.3 Å, and then has 1 O at 1.50 Å.", "The closed shell at a charge of −1 came out unstable beside a stable open one, from whose structure it wasn't started. So a lower form or spin of it may have been missed, and its energy and levels aren't settled. That charge may be the lowest in mid-gap, so the energy there isn't settled.", "These numbers aren't settled, and are only for information. The charges that came out stable are +3, +2, +1, 0 and −3. With the Fermi level at the valence-band top, the formation energy came out at 7.13 eV at a charge of −1. Counted from the valence-band top, the runs put the level (0/−3) at 1.74 eV. In mid-gap the formation energy came out at 4.38 eV.", "O₂ is taken as no richer than at 1000 K and 1 bar, and all else is at 0 K. With the Fermi level less than 0.54 eV below the conduction-band bottom its energy is below zero, so it would form until it had pushed the Fermi level back.", "The level (+3/+2) lies inside r²SCAN's own valence band, and would leave the gap if it moved with that edge to HSE06's. By this method, the last hole at a charge of +3 is bound hardly more deeply, if at all, than one that traps itself in the perfect crystal, which gains 0.57 eV with its self-interaction avoided. So it may belong or pass to the host, and that charge may not be stable. Each charge's spin was chosen at a k-point that splits degenerate levels, and in PBEsol unless another came close there, so a higher one may be the true one. Only the nearest neighbours are listed, so longer bonds may be left out. In such a compound of Mo, HSE06's gap may be too wide as well as too narrow, and the levels' depths err with it. The edges' error also passes into the formation energies of charged states, and of those with a shallow or localised carrier."]}, "run_times": {"this_property": ["Our DFT code, r²SCAN single point (36 atoms, 25 k-points): 23 s on 4 vCPUs (AMD EPYC).", "Our DFT code, HSE06 single point with band energies (36 atoms, 25 k-points, bands at 3 k-points): 5.9 min on 16 vCPUs (AMD EPYC).", "Our DFT code, r²SCAN single point with band energies (36 atoms, 49 k-points, bands at 4 k-points): 15 s on 16 vCPUs (AMD EPYC).", "Our DFT code, r²SCAN DFPT Γ-point phonons, permittivity and Born charges with their ground state (36 atoms, 25 k-points, further k-points of its own for the field's response): 2.3 min on 16 vCPUs (AMD EPYC).", "pydefect, finite-size charge corrections, 70 runs: 2 to 4 s each on 4 vCPUs, summing to 3.5 min.", "Its runs, timed or not, include those on the perfect crystal, and any on an element, but not those behind its hull of competing phases."]}}